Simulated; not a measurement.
{"formula": "Sc2FeCu", "space_group": "Fm-3m", "property": "magnetic ground state among collinear orders", "method": {"name": "r²SCAN", "program": "dft", "known_error": "On metals of V to Ni other than oxides and halides in our tests, it told rightly whether a magnet has a net moment or is an antiferromagnet in 82 of 96, made strong magnets' net moments 14% too large on average, and gave moments to 13 of 22 that have no magnetic order. Its competing phases and elements may have used any of our builds. Put on one zero, their energies agreed within 0.13 meV per atom in nine of ten, but about one magnetic run in fifty ended in another state."}, "notes": ["The moments are spins alone, and a site's is that within a sphere whose radius is about 0.4 of its atom's shortest bond.", "r²SCAN puts the magnetic metals Cr, Fe and Co too low in energy beside many of their compounds, so one that has been made can seem unstable, most of all where that element is among its competing phases.", "Plain r²SCAN's moments in the antiferromagnetic metals that we tested were about right where the measured ones are large, but 1 to 2 μB too high where those are about 2 μB or less. Plain r²SCAN also gives moments, small or large, to many metals that have no magnetic order."], "caution": "Some of these results are doubtful; see the notes after them.", "values": {"magnetic_order": "antiferromagnetic", "kind_of_order_is_decided_in_this_method": true, "net_moment_μB_per_formula_unit": 0.0, "site_moments_μB": {"Fe": [1.72, -1.72]}, "list_of_orders": [{"order": "the ground state's order (spins opposed in 2/3 of the Fe–Fe pairs at 4.53 Å and none at 6.41 Å)", "energy_meV_per_magnetic_atom": -37}, {"order": "spins opposed in 2/3 of the Fe–Fe pairs at 4.53 Å and 1/3 at 6.41 Å", "energy_meV_per_magnetic_atom": -0.8}, {"order": "parallel spins", "energy_meV_per_magnetic_atom": 0}, {"order": "spins opposed in half of the Fe–Fe pairs at 4.53 Å and all at 6.41 Å", "energy_meV_per_magnetic_atom": 57}]}, "structure": {"cell": {"a": 6.407}, "sites": [["Sc", "8c", 0.25, 0.25, 0.25], ["Fe", "4a", 0, 0, 0], ["Cu", "4b", 0.5, 0.5, 0.5]], "relaxed_in": "r²SCAN", "starting_structure": "a calculated one from the Alexandria database"}, "ground_state": {"method": "r²SCAN", "program": "dft", "energy_above_hull_meV_per_atom": 153}, "notes_on_the_results": {"notes": ["By their coarse meshes of k-points, the list's energies can be several meV off.", "Spins are opposed in 2/3 of the Fe–Fe pairs at 4.53 Å and in none at 6.41 Å. The spins form alternating (100) layers, 3.2 Å apart.", "This is the lowest state found from eight collinear starts. The list's distances and energies, per Fe, are from rougher runs with fewer k-points, on the structure relaxed from parallel spins. With the two compared states relaxed and with the full k-points, this state lies 36 meV per Fe below parallel spins. The list leaves out the state without moments, which lies at +160.", "In its magnetic order, a distortion strains the crystal by up to 0.4%, which is averaged out in the structure that is given."]}}